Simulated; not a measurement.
{"formula": "NpIBrF", "space_group": "R3m", "property": "electric field gradients and quadrupole couplings", "method": {"name": "r²SCAN+rVV10", "program": "dft", "known_error": "In our tests on 74 crystals, none a known magnet or with a U, 83 quadrupole couplings lay typically 10% from the measured ones, but small ones can be far off, and in four salts with nearly degenerate d orbitals Fe's Mössbauer splittings were mostly 1.6 to 3 times too large."}, "notes": ["The gradients are for atoms at rest. Vzz is the tensor's principal value of largest size. A coupling is the size of eQVzz/h, for the isotope's tabulated quadrupole moment Q (Stone, IAEA, INDC(NDS)-0833, 2021).", "Spin–orbit coupling is left out, which can move the gradients at and beside Np and I. In our tests it moved some heavy elements' by next to nothing, and Bi's in Bi₂Se₃ by over half.", "The gradients are those of the magnetic state, whose order, uneven filling of the orbitals or slight distortion can give a site a gradient or an asymmetry that the structure's symmetry forbids. Where it makes a site's atoms differ, the largest is given. An NQR line leaves out the hyperfine field of that order, which would split it.", "The remaining notes are on the crystal's structure and ground state.", "A partly filled 5f shell has several states in r²SCAN, and a calculation can end in one that is up to 0.1 eV per atom above the lowest, with another gap and another ranking of the magnetic orders.", "The ground state's moments on neptunium are the spins alone, without the orbital moments that spin–orbit coupling brings. The real moments on neptunium, and their order, may be quite different, or they may vanish.", "r²SCAN puts the filled 5f levels of neptunium too high and the empty ones too low, so the real gap may be much wider than r²SCAN's, as it was by 1.5 to 2 eV in our tests of three dioxides.", "With spin–orbit coupling a gap in r²SCAN+rVV10 is usually too narrow, so it needn't be nearer the real one than the gap without.", "r²SCAN+rVV10 can choose the wrong magnetic order, or give one to a crystal that really has none."], "caution": "The crystal's structure or ground state is in some doubt; see the notes after the results.", "structure": {"cell": {"a": 4.187, "c": 22.161}, "sites": [["Np", "3a", 0, 0, 0], ["I", "3a", 0, 0, 0.4335], ["Br", "3a", 0, 0, 0.2473], ["F", "3a", 0, 0, 0.6672]], "relaxed_in": "r²SCAN+rVV10", "starting_structure": "a calculated one from the Alexandria database"}, "values": {"sites": {"Np": {"Vzz_1e21_V_per_m2": null}, "I": {"Vzz_1e21_V_per_m2": 5.93, "asymmetry": 0.0, "isotope": "127I", "quadrupole_coupling_size_MHz": 98.7, "highest_NQR_line_MHz": 29.6}, "Br": {"Vzz_1e21_V_per_m2": 2.81, "asymmetry": 0.0, "Vzz_axis": "along c", "isotope": "79Br", "quadrupole_coupling_size_MHz": 21.0, "highest_NQR_line_MHz": 10.5}, "F": {"Vzz_1e21_V_per_m2": -5.94, "asymmetry": 0.0}}}, "ground_state": {"method": "r²SCAN+rVV10", "program": "dft", "energy_above_hull_meV_per_atom": 0, "magnetic_order": "ferromagnetic", "kind_of_order_is_decided_in_this_method": false}, "notes_on_the_results": {"notes": ["In 10²¹ V/m², Vzz comes out as +29.6 (asymmetry 0.00) at Np. That isn't given as a value, since the f shell may be partly filled, and this calculation can't be relied on for which of its orbitals are filled.", "By Löwdin's projections, Br's p orbital along the axis of Vzz holds 1.76 electrons, and the two across it 1.79 each on average. These counts move charge from anions to cations, so they compare only between sites with like neighbours, and to about 0.03 electron. In our tests an imbalance of under 0.2 electron followed the gradient poorly.", "The remaining notes are on the crystal's structure and ground state.", "The magnetic order is undecided, since the lowest states are too close to rank with confidence."]}, "run_times": {"this_property": ["r²SCAN+rVV10 single point with electric field gradients (4 atoms, 392 k-points, spin-polarised): 2.7 min on 4 vCPUs (Intel Xeon).", "r²SCAN+rVV10 single point (4 atoms, 392 k-points, spin-polarised): 85 s on 4 vCPUs (Intel Xeon).", "Together these used 16 vCPU-minutes."]}}